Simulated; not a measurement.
{"formula": "Zn4Si2O7(OH)2·H2O", "space_group": "Imm2", "property": "Pockels effect", "method": {"name": "r²SCAN perturbation theory for χ⁽²⁾, the Raman tensors, the Born charges and the vibrations at Γ, in a clamped cell at 0 K and at low optical frequency", "program": "The DFT code, with our own scripts for combining those by Veithen, Gonze and Ghosez's formula", "known_error": "In our tests on ten bulk crystals with gaps over 1.5 eV in r²SCAN, a main entry was typically 16% from the measured one and 0.6 to 1.3 times it, but three or four times off against films of AlN and GaN, and other entries were rougher."}, "notes": ["r is in Voigt's notation, with x, y and z along a, b and c. Symmetry gives the entries that aren't listed, and all change sign in the inverted crystal.", "Each largest value is over all polarisations of the light and directions of the field. The field's sense, which isn't given, is the one that makes r positive, and its parts' signs follow that.", "A field E changes the refractive index n by −n³rE/2.", "The groups that contain hydrogen are held in one orientation here. In a real crystal such groups often turn or are disordered, which can average their share of the effect away.", "r²SCAN can make the gap of an oxide of Zn far too narrow and the electrons' response too large, as in our tests it made ZnO's d₃₃ three times what Zu et al. (arXiv:2304.14532) measured.", "The remaining notes are on the crystal's structure and ground state.", "The gap in r²SCAN is typically 20 to 30% too narrow, by our tests."], "caution": "Some of these results are doubtful; see the notes after them.", "structure": {"cell": {"a": 8.423, "b": 10.719, "c": 5.089}, "sites": [["Zn", "8e", 0.2029, 0.1623, 0], ["H", "4c", 0.3778, 0, 0.1736], ["H", "4c", 0.411, 0, 0.6481], ["Si", "4d", 0, 0.1465, 0.507], ["O", "2a", 0, 0, 0.5937], ["O", "2b", 0, 0.5, 0.0269], ["O", "4c", 0.3042, 0, 0.0276], ["O", "4d", 0, 0.165, 0.191], ["O", "8e", 0.1599, 0.2061, 0.6343]], "relaxed_in": "r²SCAN", "starting_structure": "a measured one from the Crystallography Open Database"}, "values": {"largest_r_pm_per_V": 0.88, "largest_n3r_pm_per_V": 3.85, "largest_n3r_over_the_permittivity_along_the_field_pm_per_V": 0.71, "of_the_largest_r": {"light_polarised": "at θ = 50° from z and φ = 0° from x", "field": "at θ = 33° from z and φ = 0° from x", "electrons_part_pm_per_V": 0.15, "ions_part_pm_per_V": 0.72, "clamped_permittivity_along_the_field": 5.39, "vibrations_that_give_most": [{"frequency_cm-1": 276, "part_pm_per_V": 0.22, "kinetic_energy": "63% on O and 30% on Zn"}, {"frequency_cm-1": 67, "part_pm_per_V": 0.21, "kinetic_energy": "80% on O and 17% on H"}]}, "r_pm_per_V": {"r13": -0.78, "r33": -0.67, "r42": 0.52, "r51": -0.49, "r23": 0.05}, "electrons_parts_pm_per_V": {"r13": -0.02, "r33": -0.37, "r42": 0.13, "r51": -0.02, "r23": 0.13}, "ions_parts_pm_per_V": {"r13": -0.75, "r33": -0.29, "r42": 0.4, "r51": -0.46, "r23": -0.08}, "refractive_indices_for_light_polarised": {"along a": 1.629, "along b": 1.625, "along c": 1.65}}, "measured": ["Measured: refractive index 1.62 (hemimorphite, at 589 nm, single value).", "Measured: refractive index 1.62 (hemimorphite, at 589 nm).", "Measured: refractive index 1.619 (hemimorphite, at 589 nm)."], "ground_state": {"method": "r²SCAN", "program": "dft", "energy_above_hull_meV_per_atom": 14, "magnetic_order": "none"}, "notes_on_the_results": {"notes": ["The electrons' response keeps r²SCAN's own gap, which is about 3.9 eV on its k-mesh, though a mesh can miss the band edges. The cell is clamped, as above its acoustic resonances, so the part that a piezoelectric strain adds is left out.", "With the force constants stiffer by an assumed error of 0.06 eV/Å², the largest r would be about 0.74 pm/V. With them as much softer, it could change far more.", "The product n³r is largest for about the same light and field as r.", "The ratio of n³r to the clamped permittivity along the field is largest for about the same light and field as r."]}, "run_times": {"this_property": ["r²SCAN DFPT Raman tensors and χ⁽²⁾ with their ground state (20 atoms, 3×3×3 k-mesh, 5×5×5 k-mesh for the density and further k-points of its own for the field's response): 89 s on 16 vCPUs (Intel Xeon).", "r²SCAN DFPT Γ-point phonons, permittivity and Born charges with their ground state (20 atoms, 45 k-points, further k-points of its own for the field's response): 1.9 min on 4 vCPUs (Intel Xeon 6975P-C).", "Together these used 32 vCPU-minutes."]}}